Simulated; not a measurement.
{"formula": "NdBi2O4I", "space_group": "P4/mmm", "property": "point defect", "of": {"defect": "Co on Nd's site"}, "method": {"name": "r²SCAN supercell at one k-point, searched from several starting structures in PBEsol, corrected for its size, and set against HSE06's band edges", "program": "VASP 6.6.1, with our DFT code for the band edges and the permittivity, and pydefect 0.10.1 for the correction", "known_error": "Twenty-nine levels of Ti to Cu, nearly all in tetrahedral semiconductors, were 0.2 eV from measured ones on average, but both in gaps of over 3.5 eV were 0.8 too high; formation energies were 0.5 eV off for Schottky and Frenkel pairs, nearly all in halides, and a like calculation of neutral oxygen vacancies was 0.8 eV off."}, "notes": ["Charges from +2 to −2 were calculated, in a supercell of 64 atoms whose images lie 11.3 Å apart. There, at one mean-value k-point, away from Γ, VASP relaxed 30 defect structures with PBEsol, and then, with r²SCAN, the best at each charge that the defect held. A relaxation stops, often at its first step in the second functional, once it is predicted to gain under 4 meV more in the first or 8 meV in the second, and that gain is counted. One that runs out of steps may have up to 50 meV left. The size correction (after Kumagai and Oba) uses a static permittivity of 17 to 37 by axis.", "The competing phases have Nd only as trivalent, so a real phase with another valence could raise the defect's least cost.", "I₂ and O₂ are taken as no richer than at 1000 K and 1 bar, and all else is at 0 K.", "An electron that might trap itself beside it wasn't sought. Only the nearest neighbours are listed, so longer bonds may be left out.", "The remaining notes are on the crystal's structure and ground state.", "Nd is calculated as trivalent, with its 4f electrons held in the core, so their moment and levels are left out. Its PAW file is pslibrary's, regenerated with an added f projector that was set by agreement with VASP.", "The gap in r²SCAN is typically 20 to 30% too narrow, by our tests.", "With spin–orbit coupling a gap in r²SCAN is usually too narrow, so it needn't be nearer the real one than the gap without.", "The ground state's values with spin–orbit coupling are our DFT code's without it, plus the changes that VASP finds in r²SCAN, since our DFT code can't add it with our PAW files that hold 4f electrons in the core."], "caution": "Some of these results are doubtful; see the notes after them.", "structure": {"cell": {"a": 3.978, "c": 9.744}, "sites": [["Nd", "1a", 0, 0, 0], ["Bi", "2h", 0.5, 0.5, 0.2587], ["O", "4i", 0, 0.5, 0.1499], ["I", "1b", 0, 0, 0.5]], "relaxed_in": "r²SCAN", "starting_structure": "a measured one from the Crystallography Open Database"}, "values": {"host_band_gap_eV": 2.04, "stable_charges": [1, 0, -1], "further_charges_may_be_stable": true, "transition_levels": [{"charges": "+1/0", "above_valence_band_eV": 0.53, "below_conduction_band_eV": 1.52}, {"charges": "0/-1", "above_valence_band_eV": 0.78, "below_conduction_band_eV": 1.26}], "formation_energy_with_fermi_level_at_valence_band_top_eV": {"+2": 2.81, "+1": 2.25, "0": 2.77, "-1": 3.55}, "formation_energy_with_fermi_level_in_mid_gap_eV": 2.53, "growth_for_these_energies": {"favours_the_defect": "most", "chemical_potentials_from_elements_at_0_K_eV": {"Co": -0.23, "Nd": -6.37}, "in_equilibrium_with": ["I₂ gas at 1000 K and 1 bar", "solid Co₃O₄ from the Materials Project", "solid Bi₃O₄I (structure by analogy)"]}, "unpaired_electrons_outside_4f_shells": {"+1": 3, "0": 4, "-1": 3}, "capture_of_a_carrier": {"charge_before": 0, "captures": "electron", "zero_phonon_line_eV": 1.26, "relaxation_energy_eV": 0.7, "mean_phonon_energy_meV": 48, "huang_rhys_factor": 14.6, "classical_barrier_to_nonradiative_capture_eV": 0.11, "emission_peak_if_radiative_eV": 0.56, "emission_width_at_300_K_eV": 0.51}}, "ground_state": {"method": "r²SCAN", "program": "our DFT code", "energy_above_hull_meV_per_atom": 0, "magnetic_order_without_4f_moments": "none"}, "notes_on_the_results": {"notes": ["Aligned by the mean electrostatic potential, HSE06's valence-band top lies 0.35 eV below r²SCAN's, and its conduction-band bottom 0.09 eV above r²SCAN's, whose gap is 1.60 eV with the supercell's settings. These values leave out spin–orbit coupling, which narrows the ground state's gap by 0.34 eV. The 4f electrons of Nd are held in the core, so any band edge, level or trapping that they would bring is left out. Unless it is said below, a deep level stays put while those edges move, so its depth changes by that edge's shift.", "At a charge of +1 the hole has a wide orbital made of the band's own states, so that hole's energy is counted from the valence-band top, and moves with it from r²SCAN to HSE06.", "At a charge of 0, with four unpaired electrons and 78% of the atoms' spin on one Co, it has 4 O at 1.92 Å, where Nd had 8 O at 2.47 Å (of which 4 O are now 3.29 Å away), and lies 1.0 Å off the site. At a charge of −1, with three unpaired electrons and 91% of the atoms' spin on one Co, it has 4 O at 2.03 Å, where Nd had 8 O at 2.47 Å (of which 4 O are now 3.06 Å away), and lies 0.8 Å off the site. At a charge of +1, with three unpaired electrons and 73% of the atoms' spin on one Co, it has 4 O at 1.81 Å, where Nd had 8 O at 2.47 Å (of which 4 O are now 3.56 Å away), and lies 1.3 Å off the site.", "At a charge of +2 it or the atoms near it can rearrange, but the best such structure that was found misses being stable by 0.56 eV where it comes nearest: it has 6 O at 1.84 to 2.15 Å, where Nd had 8 O at 2.47 Å (of which 2 O are now 2.71 to 3.02 Å away), and one O atom has moved 1.4 Å off its site, and two O have formed a bond of 1.51 Å.", "At a charge of 0 the defect can capture an electron from the conduction-band bottom, which frees 1.26 eV. The atoms then move, by 3.8 amu^½ Å in mass-weighted distance, and give 0.70 eV to phonons, so the emission peaks at 0.56 eV. Of that relaxation, 0.25 eV is the correction for the cell's size, mostly for the ions' polarisation beyond it. The motion and its forces are only those within the cell. By the forces that set off that motion, the phonons' mean energy is 48 meV, and so the Huang–Rhys factor is 15. That makes the band 0.43 eV wide at half its height in the cold, and 0.51 eV at 300 K. The two states' parabolas cross 0.11 eV up, which is the classical barrier to capture without light. Any error in HSE06's gap passes into these energies. Stiff modes rule the phonons' mean energy, so the Huang–Rhys factor is a lower bound. This isn't the light of a transition within Co's own d or f shells, which wasn't calculated. In our tests in GaN, this method's emission peaks were 0.15 to 0.9 eV too low.", "Where Co has a partly filled d or f shell, its levels are less sure, since r²SCAN misplaces such a shell. At a charge of +2 a state with four unpaired electrons lay lowest in PBEsol, but had some of its charge in a band. So the one that was kept, with no unpaired electrons, may be an excited state, and that charge more stable than it seems.", "With the Fermi level at the valence-band top, the formation energy is 6.94 eV at a charge of −2. By these runs that charge is never stable, and in a larger cell the defect may not keep it.", "The remaining notes are on the crystal's structure and ground state.", "The ground state's band edges weren't searched for again with spin–orbit coupling, so its gap with that may be too wide."]}, "run_times": {"this_property": ["Our DFT code, r²SCAN single point, 2 runs (8 atoms): 6 s (64 k-points) and 10 s (256 k-points) on 4 vCPUs (Intel Xeon).", "Our DFT code, HSE06 single point with band energies (8 atoms, 64 k-points, bands at 1 k-point): 30 s on 16 vCPUs (Intel Xeon).", "Our DFT code, r²SCAN single point with band energies (8 atoms, 150 k-points, bands at 4 k-points): 7 s on 4 vCPUs (Intel Xeon).", "Our DFT code, r²SCAN DFPT Γ-point phonons, permittivity and Born charges with their ground state (8 atoms, 100 k-points, 400-point k-mesh for the field's response in a reduced basis, 864-point k-mesh for the sum of the electric susceptibility): 2.0 min on 16 vCPUs (AMD EPYC).", "pydefect, finite-size charge corrections, 32 runs: 2 to 3 s each on 4 vCPUs, summing to 75 s.", "Its runs, timed or not, include those on the perfect crystal, and any on an element, but not those behind its hull of competing phases."]}}